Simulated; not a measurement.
{"formula": "YIrGa2", "space_group": "Cmcm", "property": "orbital make-up of the electronic states", "method": {"name": "r²SCAN, with Löwdin's projections of the states", "program": "our DFT code", "known_error": "In our tests on 61 crystals, our DFT code and VASP agreed within 0.05 eV on a centre and 1 point on a share nine times in ten, but another choice of orbitals often changes a share by 10 to 60% of itself, and typically moves a centre by 0.1 eV, or by 0.3 for an early metal's d and 0.7 for a metal's p."}, "notes": ["Our DFT code projects the states on free atoms' orbitals, made orthogonal by Löwdin's method, and our own script averages over energy, so counts and shares are approximate.", "A shell's centre is the mean energy of the middle 80% of its filled states, over all its element's atoms, and its marks are the means around their 10% and 90% points. Its count includes its share of the bonds, so a formally empty shell has one too.", "Energies are from the Fermi level, and states are counted down to −12 eV, or −17 for Y 4d, Ga 4s and Ga 4p. A shell may have gaps between its marks, so its centre is a mean and needn't be a level. Weight in a distant band can pull a mark far out, and the centre too.", "Densities of states are of both spins, and are converged to about 5%, except beside narrow peaks and in dips. Those at the Fermi level are averaged over about 0.1 eV, so beside a steep edge they take in its tail.", "The rest of the states lies in shells that aren't named, such as most elements' outer s, or in no orbital, as between the atoms. Most metals' empty p shells aren't projected on, so their neighbours' counts and shares take in part of that weight.", "The d shell of Y is wide enough to take in part of the neighbours' states, so its weight in the filled states and at the Fermi level can be too high.", "These states are calculated without spin–orbit coupling, which would split Ir 5d."], "values": {"filled_shells": {"Y 4d": {"electrons_per_atom": 2.0, "centre_eV": -2.73, "lower_mark_eV": -7.0, "upper_mark_eV": -0.3}, "Ir 5d": {"electrons_per_atom": 8.1, "centre_eV": -2.67, "lower_mark_eV": -4.6, "upper_mark_eV": -1.1}, "Ga 4s": {"electrons_per_atom": 1.1, "centre_eV": -6.82, "lower_mark_eV": -9.2, "upper_mark_eV": -2.4}, "Ga 4p": {"electrons_per_atom": 2.2, "centre_eV": -3.14, "lower_mark_eV": -7.2, "upper_mark_eV": -0.5}}, "states_at_the_fermi_level_per_eV_per_atom": 0.6, "mean_states_per_eV_per_atom_in_ranges_from_the_fermi_level": {"−1.5 to 0 eV": 0.6, "−0.3 to 0 eV": 0.64, "0 to 0.3 eV": 0.54, "0 to 1.5 eV": 0.3}, "shares_at_the_fermi_level_percent": {"Ga 4p": 35, "Y 4d": 32, "Ir 5d": 23, "Ga 4s": 4, "the rest": 6}, "states_at_the_fermi_level_per_eV_per_atom_of_its_element": {"Y 4d": 0.77, "Ir 5d": 0.56, "Ga 4s": 0.043, "Ga 4p": 0.42}}, "structure": {"cell": {"a": 4.276, "b": 10.165, "c": 6.725}, "sites": [["Y", "4c", 0, 0.0799, 0.25], ["Ir", "4c", 0, 0.7947, 0.25], ["Ga", "8f", 0, 0.3613, 0.0547]], "relaxed_in": "r²SCAN", "starting_structure": "a calculated one from the Open Quantum Materials Database"}, "ground_state": {"method": "r²SCAN", "program": "our DFT code", "energy_above_hull_meV_per_atom": 18, "magnetic_order": "none"}, "notes_on_the_results": {"notes": ["Within 1.5 eV of the Fermi level the density of states, per eV and atom and averaged over about 0.1 eV, is highest (0.67) at −0.75 eV. Within 1.5 eV of the Fermi level it is lowest (0.15) at +1.35 eV."]}, "run_times": {"this_property": ["Our DFT code, r²SCAN single point with density of states (8 atoms, 486 k-points, 2,890-point k-mesh for the density of states): 26 s on 16 vCPUs (AMD EPYC)."]}}